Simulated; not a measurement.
{"step": "CH2NH* → CH2N* + H*", "face": "Mo₃Si(110)", "about": "Part of a network of reactions for the thermal atomic layer deposition of Mo3Si on itself. The slab was cut from the crystal at rev-vdW-DF2's lattice (a = 4.891 Å), and is 6.7 Å thick, with its lowest 44% of atoms held and Si outermost. In rev-vdW-DF2 it had the lowest surface energy of 15 endings of 5 low-index faces that aren't polar, each in its smallest cell, at chemical potentials midway between those of the film's equilibria with its two neighbouring solids. In rev-vdW-DF2's tests of this slab with Cl, CO and an adatom, a finer k-mesh than the energies' moved an energy of adsorption by up to 0.008 eV (0.5%), a wider cell (where the site was the same) by 0.005 eV (0.3%), and more held layers by 0.05 eV (3.1%), where the percentages are of those energies' mean size.", "method": "Plane-wave PAW DFT in our DFT code. rev-vdW-DF2 made the structures and vibrations, from starts that learned potentials proposed, and r²SCAN+rVV10, optB88-vdW and RPBE are single points on those structures. optB88-vdW is close kin to rev-vdW-DF2, so their agreement shows little, and RPBE has no dispersion, so it binds large fragments too weakly. A star marks what is adsorbed. Each fragment is alone in its cell on a clean face, where a film that grows is crowded and rough. Energies are electronic, with no zero-point energy unless they say so. The slab is Mo48Si24, with its lowest 32 atoms held, in a cell of 1.35 nm² by 22.5 Å, with a dipole correction. Its k-mesh is 2×2 shifted for structures and 3×3 shifted for energies, which are extrapolated from a Gaussian smearing of 0.2 eV. Each energy had a search for lower electronic states. rev-vdW-DF2's also tested for a magnet, and the other methods have spin only where it found one. Wavenumbers are with the slab held still, so by the reduced mass the stretch of a bond to one of its atoms is too low, by up to about half where that atom is much the lighter. Reactants and products are each at their lowest found, and apart, from runs that aren't among those timed here. Free molecules and solids were relaxed in rev-vdW-DF2 too, in cells and meshes of their own, and each method has one cutoff for them and the slab. Atoms count as bonded within 1.22 times the sum of their covalent radii plus 0.1 Å, and hollows of different stacking aren't told apart.", "search": "The learned potential PET-MAD began 18 scans and 40 guesses with the bonds half made, and refined the lowest, which it also tried at 24 other places. Another learned potential climbed from 32 copies of the lowest tops. DFT tried 3 of the lowest paths, and a lower one may exist. Moves between sites and conformers are taken to be faster than the step. One calculator jumped between all these structures, which is the likely cause of any warning on its trajectory's energy.", "known_errors": ["Against 15 barriers of small molecules on Ru, Rh, Ir and NiAl, derived from measurements (three are those of functionals that match molecular beams, one of them RPBE), the mean absolute error was 0.41 eV (46% of the mean size) in rev-vdW-DF2, 0.50 (55%) in r²SCAN+rVV10, 0.35 (39%) in optB88-vdW and 0.16 (18%) in RPBE. On average rev-vdW-DF2 put the 7 from the gas 0.56 eV (77%) too low, the 5 splittings on the surface 0.29 eV (31%) too low and the 3 recombinations 0.28 eV (22%) too high. In rev-vdW-DF2, 29 differences between them of over 0.2 eV (0.87 on average) were 58% off, and 86% had the right sign. So rev-vdW-DF2 missed our pass mark (0.2 eV and 25%, with differences under 50% off and 85% right in sign). RPBE met it. Trends between faces are barely tested. No measured case had a halogen, a precursor or a large ligand, or was on Mo or a silicide.", "A random 162 steps were searched again on PET-MAD alone, about three times as hard and from another seed. In rev-vdW-DF2 its top was over 0.1 eV lower (about 14% of a typical barrier) in 24, and that much higher in 11. Only 10 of the lower ones were converged saddles that lead to the products, and those were at most 0.5 eV lower.", "As a test of the program alone, VASP made r²SCAN+rVV10 single points on the same structures for 1099 steps of smaller fragments without spin. Its barriers differed from our DFT code's by a mean 0.004 eV (0.6% of their mean size), and by at most 0.03."], "outcome": "The top is a saddle that was converged on DFT's forces, with a negative curvature along its mode. DFT relaxations from its two sides gave the structures before and after it. Those could stop at 0.05 eV/Å, so either may be a shelf and no true minimum.", "top_above_the_reactants_eV": {"rev-vdW-DF2": 1.31, "r²SCAN+rVV10": 1.44, "optB88-vdW": 1.34, "RPBE": 1.45, "range": "0.14 eV, 10% of their mean size (0.13 eV without RPBE)"}, "top_above_the_free_molecule_eV": {"rev-vdW-DF2": -0.38, "r²SCAN+rVV10": -0.33, "optB88-vdW": -0.32, "RPBE": 0.52, "range": "0.90 eV, 232% of their mean size (0.06 eV without RPBE)", "signs": "differ, but only by RPBE's"}, "reaction_energy_eV": {"rev-vdW-DF2": 0.17, "r²SCAN+rVV10": 0.21, "optB88-vdW": 0.2, "RPBE": 0.32, "range": "0.15 eV, 67% of their mean size (0.04 eV without RPBE)", "signs": "agree"}, "rates": {"about": "By transition-state theory, at kT/h over the highest in free energy of the top and the two sides, with no tunnelling, diffusion or count of equivalent paths. Where two fragments meet, a constant is per site, and is to be multiplied by both coverages. The adsorbate's atoms vibrate harmonically on a rigid slab, with imaginary modes and those under 50 cm⁻¹ raised to that, which understates the entropy of what is loosely bound.", "°C": [200, 300, 400], "forward": {"rev-vdW-DF2_zero_point_change_to_the_top_eV": -0.2, "rev-vdW-DF2_prefactor_over_the_top_at_300_°C_per_s": "1.0e+13", "log10_rate_constant_per_s": {"rev-vdW-DF2": [1.1, 3.2, 4.8], "r²SCAN+rVV10": [-0.3, 2.1, 3.8], "optB88-vdW": [0.9, 3.0, 4.6], "RPBE": [-0.4, 2.0, 3.7], "range": [1.5, 1.2, 1.1], "range_without_RPBE": [1.4, 1.1, 1.0]}}, "backward": {"rev-vdW-DF2_zero_point_change_to_the_top_eV": -0.07, "rev-vdW-DF2_prefactor_over_the_top_at_300_°C_per_s": "1.5e+13", "log10_rate_constant_per_s": {"rev-vdW-DF2": [1.7, 3.8, 5.2], "r²SCAN+rVV10": [0.7, 2.9, 4.5], "optB88-vdW": [1.8, 3.8, 5.3], "RPBE": [1.8, 3.8, 5.3], "range": [1.1, 0.9, 0.8], "range_without_RPBE": [1.1, 0.9, 0.8]}}, "from_the_gas": {"about": "Of an ideal gas that is trapped at every collision, and then either leaves or takes this step, on 15 sites a nm².", "collisions_per_site_and_s_at_10_Pa": [15000.0, 14000.0, 13000.0], "log10_chance_per_collision": {"rev-vdW-DF2": [-0.1, -0.5, -1.0], "r²SCAN+rVV10": [-0.3, -0.9, -1.3], "optB88-vdW": [-0.4, -1.0, -1.4], "RPBE": [-9.1, -8.3, -7.7], "range": [9.0, 7.8, 6.7], "range_without_RPBE": [0.3, 0.5, 0.4]}}}, "in_rev-vdW-DF2": {"apart": {"CH2NH*": "C to 1 Mo; N to 1 Mo and 1 Si", "CH2N*": "C to 1 Mo; N to 2 Mo and 1 Si", "H*": "H to 3 Mo"}, "along_the_path": {"before": {"eV_against_the_top_on_the_structures_mesh": -1.05, "parting_N4–H5_Å": 1.03, "bonded": "C to 1 Mo; N to 1 Mo and 1 Si"}, "top": {"eV_against_the_top_on_the_structures_mesh": 0.0, "parting_N4–H5_Å": 1.4, "bonded": "C to 1 Mo; N to 2 Mo and 1 Si; H to 1 Mo"}, "after": {"eV_against_the_top_on_the_structures_mesh": -1.05, "parting_N4–H5_Å": 2.89, "bonded": "C to 1 Mo; N to 2 Mo and 1 Si; H to 1 Mo and 1 Si"}}, "at_the_top": {"bonds_to_the_slab_Å": {"C1–Mo(s)": [2.19], "N4–Si(s)": [1.78], "N4–Mo(s)": [2.19, 2.35], "H5–Mo(s)": [1.84]}, "own_bonds_Å": {"C1–H2": 1.1, "C1–H3": 1.09, "C1–N4": 1.41}, "bader_charge_e": -1.17, "bader_charges_e": {"C1": 0.15, "H2": 0.04, "H3": 0.04, "N4": -1.43, "H5": 0.02}, "work_function_eV": {"clean": 4.7, "with_it": 4.54}, "d_band_centre_of_the_bonded_atoms_when_clean_eV": -0.28, "largest_move_of_a_slab_atom_Å": 0.19, "wavenumbers_cm-1": "1282i 185 262 361 441 452 578 647 903 1098 1143 1403 1532 2976 3069", "structure_Å": "C1 0.00 0.00 1.70; H2 0.51 0.82 2.22; H3 -0.79 -0.49 2.28; N4 0.86 -0.88 1.01; H5 0.51 -2.19 1.34; Mo(s) -0.26 0.30 -0.45; Mo(s) 0.45 -2.68 -0.44; Si(s) 2.26 -0.54 -0.04"}}, "notes": ["No barrier was sought between the gas and its adsorbed state."], "run_times": ["a search for a fragment's poses with the learned potential PET-MAD (77 atoms): 403 s on 16 vCPUs (Intel Xeon).", "a search for a step's saddles with the learned potential PET-MAD (77 atoms): 282 s on 16 vCPUs (AMD EPYC).", "rev-vdW-DF2 search for a saddle and its ends in our DFT code, with the learned potential PET-MAD choosing the steps (77 atoms): 1,936 s on 16 vCPUs (Intel Xeon).", "rev-vdW-DF2 relaxation of a slab in our DFT code (72 atoms): 31 s on 16 vCPUs (AMD EPYC).", "rev-vdW-DF2 single point on a slab in our DFT code, with a search for lower electronic states, 3 runs (72 to 77 atoms): 19 to 331 s each on 16 vCPUs (AMD EPYC).", "r²SCAN+rVV10 single point on a slab in our DFT code, with a search for lower electronic states, 2 runs (72 to 77 atoms): 95 to 207 s each on 16 vCPUs (AMD EPYC).", "optB88-vdW single point on a slab in our DFT code, with a search for lower electronic states, 2 runs (72 to 77 atoms): 30 to 51 s each on 16 vCPUs (AMD EPYC).", "RPBE single point on a slab in our DFT code, with a search for lower electronic states, 2 runs (72 to 77 atoms): 39 to 47 s each on 16 vCPUs (AMD EPYC).", "searches for saddles and their ends with a learned potential, and not DFT (77 atoms): 19 s on one shared H100.", "rev-vdW-DF2 force constants of an adsorbate by finite differences in our DFT code (77 atoms): 676 s on 16 vCPUs (Intel Xeon)."]}